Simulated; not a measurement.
{"material": "amorphous Al₅₇Si₃₇Zr₆ oxide", "family": "amorphous high-κ oxides", "design": {"base": "Al", "second": "Si", "second_percent": 37, "third": "Zr", "third_percent": 6, "fourth": null, "fourth_percent": 0, "nitrogen": 0}, "nominal_atomic_percent": {"Al": 20.99, "O": 63.17, "Si": 13.63, "Zr": 2.21}, "method": "One cell of this glass, which learned potentials quenched from the melt and DFT then relaxed. One cell's values scatter about the glass's. Springs kept the hot anions from pairing. So fast a quench leaves more disorder than a real glass has, and the composition may really crystallise or unmix. VASP then calculated the cells in r²SCAN+rVV10 at one k-point, without spin. A cell counts as relaxed if no force is over 0.15 eV/Å. A learned potential proposes how the ions follow a strain or a field, and directions in which it slides are pinned. That can leave one cell's modulus a fifth too high. The moduli are Voigt's averages, an upper bound. Neighbours are counted within 1.32 times the cation's usual distance to its three nearest anions, and their means are over the cations. The mean bond length averages each kind of bond's median. The formation energy is from the elements' crystals and molecules, whose runs had their own cutoff and k-meshes, with no correction. The electrons' responses are plain r²SCAN's. The spectrum is of independent electrons on a finer mesh, with the empty bands raised by HSE06's shift. Tauc's line is fitted where α is 30,000 to 200,000 per cm, and no gap is given where it ends well below the cells' lowest transitions. The index is at 633 nm, from ε∞ in a finite field, with that spectrum's dispersion.", "check_against_measurements": {"summary": "Against measurements on dense films and bulk glasses of oxides and oxynitrides, this method's mean error, and its root-mean-square error in a change, were: density 1% low and 5% (45 cases); Young's modulus 18% low and 21% (29 cases); index 1% high and 3% (34 cases); dielectric constant κ 3% low and 37% (76 cases); Tauc gap 13% low and 23% (31 cases, and 1 with no value). Over amorphous materials of all sorts, they were 1% high and 2% for 50 bond lengths, and 1% high and 13% for 53 coordination numbers. No formation energy or thermal conductivity was compared.", "properties": {"density": {"bar": "met", "least_change_taken_as_resolved": "12%"}, "Young's modulus": {"bar": "missed, with an error in a change of 21% (23% among films), against a bar of 11% and 64% for predicting no change", "least_change_taken_as_resolved": "26%"}, "refractive index": {"bar": "missed, with an error in a change of 4.1% among films, against a bar of 3.5% and 19% for predicting no change", "least_change_taken_as_resolved": "7%"}, "dielectric constant κ": {"bar": "missed, with an error in a change of 37% (45% among films), against a bar of 15% and 90% for predicting no change", "least_change_taken_as_resolved": "57%"}, "Tauc gap": {"bar": "missed, with an error in a change of 23%, against a bar of 9% and 39% for predicting no change", "least_change_taken_as_resolved": "26%"}, "mean bond length": {"bar": "missed, with an error in a change of 2.7% among films, against a bar of 2% and 22% for predicting no change", "least_change_taken_as_resolved": "4%"}, "mean coordination number": {"bar": "missed, with an error in a change of 13% (15% among films), against a bar of 10% and 69% for predicting no change", "least_change_taken_as_resolved": "17%"}}}, "atoms_in_the_cell": {"Al": 22, "O": 65, "Si": 14, "Zr": 2}, "density_g_per_cm3": 3.042, "youngs_modulus_gpa": 120.813, "mean_coordination": 4.447, "mean_bond_length_angstrom": 1.765, "formation_energy_ev_per_atom": -3.145, "static_dielectric_constant": 7.36, "refractive_index": 1.643, "tauc_gap_ev": 5.783, "bulk_modulus_gpa": 88.685, "shear_modulus_gpa": 47.454, "electronic_dielectric_constant": 2.66, "hse06_gap_between_levels_at_gamma_ev": 5.728, "failures": [], "structure_from_the_learned_potential": {"cubic_cell_side_angstrom": 10.651, "positions_angstrom": {"Al": [[3.769, 3.932, 2.287], [4.705, 8.141, 9.857], [1.384, 5.341, 1.698], [8.253, 9.395, 3.397], [8.742, 6.653, 7.73], [9.096, 1.799, 2.118], [4.433, 9.498, 7.025], [7.112, 7.127, 1.519], [7.361, 2.17, 7.317], [4.391, 0.804, 2.937], [6.647, 5.988, 9.435], [6.671, 9.996, 0.935], [6.162, 5.108, 3.225], [3.528, 4.551, 5.252], [10.137, 8.496, 5.556], [1.59, 2.293, 6.119], [9.359, 6.51, 3.0], [2.252, 7.899, 7.173], [6.26, 5.69, 6.121], [7.166, 0.844, 4.524], [3.935, 2.93, 9.821], [4.546, 0.596, 0.243]], "O": [[6.959, 4.593, 4.912], [1.627, 9.585, 3.861], [0.116, 3.312, 6.386], [3.178, 3.276, 0.674], [4.54, 5.373, 6.524], [3.172, 0.512, 1.391], [6.465, 7.38, 10.518], [7.997, 1.803, 5.692], [8.488, 3.542, 7.464], [3.144, 5.647, 1.684], [7.336, 0.817, 8.369], [7.271, 9.705, 4.911], [3.279, 7.61, 3.357], [9.09, 7.2, 1.281], [0.152, 7.986, 9.951], [9.521, 1.567, 9.391], [10.072, 10.172, 5.012], [7.096, 5.99, 7.653], [0.649, 8.667, 7.399], [4.225, 10.009, 3.873], [8.757, 6.478, 9.478], [1.299, 1.426, 4.681], [4.475, 4.745, 3.846], [6.457, 7.19, 5.251], [9.815, 5.474, 4.563], [5.509, 1.494, 4.55], [0.327, 5.649, 0.372], [3.603, 8.68, 8.35], [5.495, 6.614, 2.289], [9.138, 2.937, 3.454], [3.502, 2.31, 3.053], [0.606, 6.36, 2.942], [10.012, 5.614, 7.251], [5.459, 2.268, 10.455], [4.846, 6.383, 9.003], [0.081, 0.714, 2.579], [4.219, 0.495, 6.637], [3.782, 7.939, 0.681], [0.847, 7.363, 5.41], [5.675, 3.887, 1.924], [5.667, 0.541, 1.747], [2.446, 6.277, 7.726], [5.394, 9.79, 10.3], [1.617, 1.391, 7.582], [10.335, 2.679, 1.052], [1.385, 10.142, 9.421], [9.396, 9.792, 8.65], [5.736, 2.674, 6.939], [7.731, 5.821, 2.669], [1.638, 3.846, 2.539], [7.174, 8.798, 2.139], [1.344, 1.898, 10.174], [8.619, 8.05, 6.571], [8.133, 0.494, 3.066], [3.355, 2.852, 5.838], [6.087, 8.978, 7.14], [3.568, 1.168, 9.396], [7.784, 2.465, 1.12], [3.618, 4.054, 8.595], [6.772, 4.476, 10.245], [8.124, 10.495, 0.162], [10.617, 3.83, 9.127], [1.894, 5.019, 5.052], [9.251, 8.049, 3.918], [3.258, 8.636, 5.844]], "Si": [[4.722, 1.857, 5.999], [6.518, 3.26, 0.633], [0.743, 5.991, 4.571], [8.496, 0.315, 9.338], [3.945, 7.043, 1.979], [10.496, 2.57, 10.122], [7.055, 8.478, 5.988], [10.033, 4.064, 7.656], [2.002, 0.913, 9.028], [3.085, 8.973, 4.199], [0.564, 0.154, 4.057], [3.811, 5.537, 8.063], [9.932, 6.785, 10.597], [0.21, 9.18, 8.885]], "Zr": [[8.836, 3.682, 5.098], [1.781, 1.993, 1.797]]}}, "structure_relaxed_by_dft": {"cubic_cell_side_angstrom": 10.644, "positions_angstrom": {"Al": [[3.78, 3.931, 2.288], [4.689, 8.139, 9.835], [1.385, 5.334, 1.7], [8.237, 9.381, 3.393], [8.735, 6.644, 7.721], [9.09, 1.789, 2.12], [4.415, 9.484, 7.028], [7.108, 7.118, 1.515], [7.359, 2.18, 7.322], [4.398, 0.81, 2.929], [6.649, 5.993, 9.427], [6.66, 9.975, 0.929], [6.166, 5.103, 3.227], [3.529, 4.539, 5.245], [10.14, 8.503, 5.581], [1.593, 2.293, 6.107], [9.356, 6.515, 3.002], [2.212, 7.871, 7.112], [6.245, 5.69, 6.116], [7.173, 0.845, 4.529], [3.927, 2.929, 9.814], [4.544, 0.595, 0.236]], "O": [[6.949, 4.596, 4.908], [1.63, 9.578, 3.847], [0.122, 3.307, 6.381], [3.181, 3.278, 0.68], [4.531, 5.366, 6.52], [3.174, 0.52, 1.391], [6.464, 7.384, 10.508], [8.0, 1.804, 5.701], [8.487, 3.548, 7.466], [3.145, 5.637, 1.682], [7.327, 0.827, 8.374], [7.269, 9.702, 4.913], [3.281, 7.599, 3.354], [9.082, 7.201, 1.279], [0.153, 7.969, 9.93], [9.525, 1.556, 9.398], [10.083, 10.178, 5.037], [7.088, 5.987, 7.644], [0.629, 8.674, 7.377], [4.231, 10.008, 3.862], [8.743, 6.466, 9.47], [1.314, 1.432, 4.657], [4.476, 4.746, 3.842], [6.442, 7.191, 5.248], [9.808, 5.482, 4.563], [5.514, 1.498, 4.549], [0.319, 5.636, 0.38], [3.579, 8.663, 8.341], [5.496, 6.603, 2.282], [9.123, 2.929, 3.455], [3.51, 2.315, 3.052], [0.614, 6.363, 2.944], [10.016, 5.619, 7.241], [5.452, 2.267, 10.445], [4.843, 6.385, 8.993], [0.072, 0.707, 2.573], [4.216, 0.488, 6.632], [3.779, 7.934, 0.676], [0.866, 7.361, 5.425], [5.684, 3.877, 1.929], [5.67, 0.539, 1.736], [2.428, 6.271, 7.715], [5.387, 9.779, 10.286], [1.615, 1.391, 7.57], [10.328, 2.683, 1.061], [1.368, 10.139, 9.412], [9.375, 9.777, 8.641], [5.733, 2.681, 6.941], [7.732, 5.818, 2.669], [1.634, 3.846, 2.553], [7.155, 8.786, 2.142], [1.348, 1.9, 10.17], [8.608, 8.042, 6.568], [8.135, 0.488, 3.072], [3.356, 2.846, 5.833], [6.074, 8.97, 7.148], [3.564, 1.166, 9.392], [7.789, 2.453, 1.104], [3.605, 4.056, 8.594], [6.764, 4.478, 10.239], [8.121, 10.472, 0.168], [10.62, 3.828, 9.122], [1.897, 5.009, 5.058], [9.255, 8.056, 3.924], [3.255, 8.629, 5.83]], "Si": [[4.723, 1.854, 5.999], [6.519, 3.253, 0.628], [0.749, 5.987, 4.575], [8.488, 0.311, 9.337], [3.944, 7.035, 1.972], [10.493, 2.573, 10.124], [7.047, 8.478, 5.991], [10.035, 4.066, 7.652], [1.997, 0.913, 9.019], [3.091, 8.969, 4.187], [0.565, 0.152, 4.052], [3.8, 5.539, 8.057], [9.922, 6.775, 10.589], [0.2, 9.172, 8.874]], "Zr": [[8.831, 3.684, 5.098], [1.782, 1.999, 1.805]]}}, "run_times": ["melt and quench on the learned potential PET-MAD-S 1.6 (with VASP's single points, to correct its pressure), 6 runs (98 to 103 atoms): 5,318 to 6,305 s each on 4 vCPUs (AMD EPYC).", "r²SCAN+rVV10 relaxation in VASP, 6 runs (98 to 103 atoms): 208 to 470 s each on 16 vCPUs (AMD EPYC, Intel Xeon).", "r²SCAN response to a field in VASP, 4 runs (98 to 103 atoms): 832 to 1,337 s each on 16 vCPUs (AMD EPYC, Intel Xeon).", "r²SCAN response to a field in VASP (again, by damped steps, as the Born charges had missed their sum rule) (103 atoms): 1,535 s on 16 vCPUs (AMD EPYC).", "r²SCAN+rVV10 force constants in VASP, 4 runs (98 to 103 atoms): 454 to 701 s each on 16 vCPUs (AMD EPYC, Intel Xeon).", "r²SCAN+rVV10 elastic constants in VASP, 6 runs (98 to 103 atoms): 600 to 706 s each on 16 vCPUs (AMD EPYC, Intel Xeon).", "HSE06 levels in VASP, 4 runs (98 to 103 atoms): 85 to 200 s each on 16 vCPUs (AMD EPYC, Intel Xeon).", "r²SCAN optical spectrum in VASP, 4 runs (98 to 103 atoms): 466 to 618 s each on 16 vCPUs (AMD EPYC, Intel Xeon)."]}